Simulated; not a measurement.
{"formula": "HfMn6Sn6", "space_group": "P6/mmm", "property": "dilute substitutional solute", "of": {"solute": "Al"}, "method": {"name": "r²SCAN supercell, relaxed in a fixed cell and corrected for its strain", "program": "dft", "known_error": "In pure non-magnetic metals, plain r²SCAN missed 22 measured heats of solution by 0.13 eV on average and up to 0.5, 32 changes of volume by 0.6 Å³ and up to 3.8, with transition metals' the worst, and 18 bindings with a vacancy by 0.07 eV and up to 0.2, and all three heats at saturation were 0.3 to 0.7 eV too high; no compound was checked; no magnet was checked in this functional."}, "notes": ["One atom of Al took the place of one of Sn or Mn or Hf in an antiferromagnetic supercell of 78 atoms that repeats every 9.6 Å, and the atoms were relaxed in the fixed cell. Each of five unlike sites was calculated.", "An element's sites are numbered in the order in which the structure lists them.", "The values leave out spin–orbit coupling.", "The remaining notes are on the crystal's structure and ground state.", "r²SCAN can give a metal moments that are too large, or that the real one lacks, and can choose the wrong order.", "r²SCAN's large moments on Mn made several metals' volumes over 5% too large in our tests."], "caution": "Some of these results are doubtful; see the notes after them.", "values": {"replaces": "Sn", "site": ["Sn", "2c", "1/3", "2/3", 0], "heat_of_solution_from_its_element_eV": -0.35, "chemical_potential_of_the_replaced_atom_for_that_heat_from_its_element_eV": 0.0, "heat_of_solution_at_saturation_eV": 0.2, "change_of_volume_Å3_per_solute_atom": -6.1}, "structure": {"cell": {"a": 5.544, "c": 9.123}, "sites": [["Hf", "1a", 0, 0, 0], ["Mn", "6i", 0.5, 0, 0.2449], ["Sn", "2c", "1/3", "2/3", 0], ["Sn", "2d", "1/3", "2/3", 0.5], ["Sn", "2e", 0, 0, 0.3279]], "relaxed_in": "r²SCAN", "starting_structure": "a calculated one from the Materials Project"}, "ground_state": {"method": "r²SCAN", "program": "dft", "energy_above_hull_meV_per_atom": 13, "magnetic_order": "antiferromagnetic"}, "notes_on_the_results": {"notes": ["Its heat of solution on Sn1 is −0.35 eV, counted from fcc Al (space group Fm-3m), so dissolving it gives off heat. That is for the growth of the host that favours the solute most, with a chemical potential, counted from the element at 0 K, of 0.00 eV for Sn, in equilibrium with solid HfSn₂ from the Materials Project and solid Hf₅Sn₄ from the Materials Project. The heat would be −0.20 eV on Sn2, 0.13 eV on Sn3, 0.26 eV on Mn and 1.34 eV on Hf, in the growth that favours each. At saturation the heat on Sn1 is 0.20 eV, with chemical potentials, counted from the elements at 0 K, of −0.55 eV for Al and 0.00 eV for Sn, in equilibrium with solid HfSn₂ from the Materials Project, solid Mn₃Sn₂ from the Materials Project, solid MnAl from the Materials Project and solid Hf₅Sn₄ from the Materials Project. The higher the heat at saturation, the less dissolves.", "With the Al on Sn1, relaxing moves the nearest atoms: 6 Mn by 0.07 Å inwards; 3 Hf by 0.04 Å inwards; 3 Sn by 0.04 Å inwards. The Al stays on the site, and as nearest neighbours has 6 Mn at 2.68 Å, 3 Hf at 3.16 Å and 3 Sn at 3.16 Å. By the cell's stress and the host's bulk modulus, each atom of Al would shrink the crystal by 6.1 Å³, or 33% of a mean atom's volume. The Al has next to no moment.", "On Sn2 the Al would change the volume by −5.6 Å³, has a moment of 0.14 μB, and has 6 Mn at 2.79 Å and 3 Sn at 3.12 Å. On Sn3 it would change the volume by −5.5 Å³, has a moment of 0.16 μB, and has 6 Mn at 2.84 Å, 1 Hf at 2.86 Å and 1 Sn at 2.97 Å. On Mn it would change the volume by −2.1 Å³, has next to no moment, and has 4 Mn at 2.70 Å and 6 Sn at 2.79 to 2.99 Å. On Hf it would change the volume by +9.1 Å³, ends 0.77 Å off the site, has a moment of 0.13 μB, and has 5 Sn at 2.71 to 3.12 Å and 3 Mn at 2.81 to 3.25 Å.", "No site between the atoms was calculated. Each cell was relaxed again after the Al had been pushed 0.3 Å off its place, so that no symmetry could hold it. That lowered the cell's energy by 0.09 eV for the lone Al on Hf, and the results above are for that form. A lower form may still have been missed. Zero-point motion and the entropy of vibrations are left out."]}, "run_times": {"this_property": ["Choice of a supercell: 1 s on 16 vCPUs (AMD EPYC).", "r²SCAN single point, 8 runs (spin-polarised): from 50 s (26 atoms, 432 k-points) to 9.7 min (78 atoms, 144 k-points) on 16 vCPUs, summing to 36 min.", "r²SCAN single point (78 atoms, 144 k-points, spin-polarised): 28 min on 32 vCPUs (Intel Xeon).", "r²SCAN relaxation in a fixed cell, 16 runs (78 atoms, 18 k-points, spin-polarised): from 88 s (4 steps) to 12 min (10 steps) on 16 vCPUs (AMD EPYC), summing to 72 min.", "Together these used 44 vCPU-hours.", "Its runs, timed or not, include those on the perfect crystal, but not any shared ones behind its elements' energies and its competing phases."]}}